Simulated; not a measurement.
{"formula": "Sc2AuZn2", "space_group": "I4mm", "property": "Mössbauer parameters", "of": {"nucleus": "197Au"}, "method": {"name": "r²SCAN", "program": "dft", "known_error": "Those of linear gold(I) were 11 to 38% too small, and those of square-planar gold(III) up to 1.9 mm/s off, most of all where the measured one is near zero."}, "notes": ["Spin–orbit coupling is left out, which can move the gradients at and beside Au. In our tests it moved some heavy elements' by next to nothing, and Bi's in Bi₂Se₃ by over half.", "The line was fitted to shifts from −1.47 to +2.45 mm/s, so one outside that range may be further off."], "structure": {"cell": {"a": 3.371, "c": 15.694}, "sites": [["Sc", "2a", 0, 0, 0], ["Sc", "2a", 0, 0, 0.2064], ["Au", "2a", 0, 0, 0.3992], ["Zn", "2a", 0, 0, 0.6043], ["Zn", "2a", 0, 0, 0.8092]], "relaxed_in": "r²SCAN", "starting_structure": "a calculated one from the Alexandria database"}, "values": {"sites": {"Au": {"isomer_shift_mm_per_s": null, "quadrupole_splitting_mm_per_s": -1.78, "Vzz_1e21_V_per_m2": -16.8, "asymmetry": 0, "Vzz_axis": "along c (towards a neighbouring Sc)"}}}, "ground_state": {"method": "r²SCAN", "program": "dft", "energy_above_hull_meV_per_atom": 46, "magnetic_order": "none"}, "notes_on_the_results": {"notes": ["The parameters are for atoms at rest. Velocities are for the γ ray of 77.3 keV. The splitting has the sign of eQVzz, for the ground level's tabulated quadrupole moment Q of +547 mb (Stone, IAEA, INDC(NDS)-0833, 2021).", "At Au the isomer shift comes out as +4.88 mm/s.", "By Löwdin's projections in the DFT code, Au's d orbitals hold 9.64 electrons, and dxy + dx²−y² − (dxz + dyz)/2 − dz² is +0.03, with z along the axis of Vzz. These counts move charge from anions to cations, so they compare only between sites with like neighbours, and to about 0.03 electron. A positive imbalance makes Vzz more positive, but uneven p orbitals, which aren't counted, often outweigh it.", "The isomer shift is against a source in Pt, from the density at the nucleus by a straight line that is fitted to the measured shifts of 12 sites. It misses those by nearly a fifth of their range, so the shift isn't given as a value."]}, "run_times": {"this_property": ["r²SCAN single point with electric field gradients (5 atoms, 4,608 k-points): 71 s on 4 vCPUs (Intel Xeon).", "r²SCAN single point with electric field gradients on a coarser k-mesh as a check (5 atoms, 2,048 k-points): 57 s on 4 vCPUs (Intel Xeon).", "r²SCAN single point (5 atoms, 1,125 k-points): 21 s on 4 vCPUs (AMD EPYC).", "Together these used 9.9 vCPU-minutes."]}}